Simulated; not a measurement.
{"step": "CH3CN* → CH2CN* + H*", "face": "Mo(110)", "about": "Part of a network of reactions for the thermal atomic layer deposition of Mo on itself. The slab was cut from the crystal at rev-vdW-DF2's lattice (a = 3.149 Å), and is 6.7 Å thick, with its lowest 50% of atoms held. In rev-vdW-DF2's tests of this slab with Cl, CO and an adatom, a finer k-mesh than the energies' moved an energy of adsorption by up to 0.03 eV (1.5%), a wider cell (where the site was the same) by 0.02 eV (0.8%), and more held layers by 0.02 eV (0.9%), where the percentages are of those energies' mean size. ", "method": "Plane-wave PAW DFT in our DFT code. rev-vdW-DF2 made the structures and vibrations, from starts that learned potentials proposed, and r²SCAN+rVV10, optB88-vdW and RPBE are single points on those structures. optB88-vdW is close kin to rev-vdW-DF2, so their agreement shows little, and RPBE has no dispersion, so it binds large fragments too weakly. A star marks what is adsorbed. Each fragment is alone in its cell on a clean face, where a film that grows is crowded and rough. Energies are electronic, with no zero-point energy unless they say so. The slab is Mo64, with its lowest 32 atoms held, in a cell of 1.12 nm² by 22.5 Å, with a dipole correction. Its k-mesh is 2×2 shifted for structures and 3×3 for energies, which are extrapolated from a Gaussian smearing of 0.2 eV. Each energy had a search for lower electronic states. rev-vdW-DF2's also tested for a magnet, and the other methods have spin only where it found one. Wavenumbers are with the slab held still, so by the reduced mass the stretch of a bond to one of its atoms is too low, by up to about half where that atom is much the lighter. Reactants and products are each at their lowest found, and apart, from runs that aren't among those timed here. Free molecules and solids were relaxed in rev-vdW-DF2 too, in cells and meshes of their own, and each method has one cutoff for them and the slab. Atoms count as bonded within 1.22 times the sum of their covalent radii plus 0.1 Å, and hollows of different stacking aren't told apart.", "search": "The learned potential PET-MAD began 18 scans and 40 guesses with the bonds half made, and refined the lowest, which it also tried at 24 other places. Another learned potential climbed from 32 copies of the lowest tops. DFT tried 2 of the lowest paths, and a lower one may exist. Moves between sites and conformers are taken to be faster than the step. One calculator jumped between all these structures, which is the likely cause of any warning on its trajectory's energy.", "known_errors": ["Against 15 barriers of small molecules on Ru, Rh, Ir and NiAl, derived from measurements (three are those of functionals that match molecular beams, one of them RPBE), the mean absolute error was 0.41 eV (46% of the mean size) in rev-vdW-DF2, 0.50 (55%) in r²SCAN+rVV10, 0.35 (39%) in optB88-vdW and 0.16 (18%) in RPBE. On average rev-vdW-DF2 put the 7 from the gas 0.56 eV (77%) too low, the 5 splittings on the surface 0.29 eV (31%) too low and the 3 recombinations 0.28 eV (22%) too high. In rev-vdW-DF2, 29 differences between them of over 0.2 eV (0.87 on average) were 58% off, and 86% had the right sign. So rev-vdW-DF2 missed our pass mark (0.2 eV and 25%, with differences under 50% off and 85% right in sign). RPBE met it. Trends between faces are barely tested. No measured case had a halogen, a precursor or a large ligand, or was on Mo or a silicide.", "A random 162 steps were searched again on PET-MAD alone, about three times as hard and from another seed. In rev-vdW-DF2 its top was over 0.1 eV lower (about 14% of a typical barrier) in 24, and that much higher in 11. Only 10 of the lower ones were converged saddles that lead to the products, and those were at most 0.5 eV lower.", "As a test of the program alone, VASP made r²SCAN+rVV10 single points on the same structures for 1099 steps of smaller fragments without spin. Its barriers differed from our DFT code's by a mean 0.004 eV (0.6% of their mean size), and by at most 0.03."], "outcome": "The top is a saddle that was converged on DFT's forces, with a negative curvature along its mode. DFT relaxations from its two sides gave the structures before and after it. Those could stop at 0.05 eV/Å, so either may be a shelf and no true minimum.", "top_above_the_reactants_eV": {"rev-vdW-DF2": 0.92, "r²SCAN+rVV10": 0.96, "optB88-vdW": 1.0, "RPBE": 1.05, "range": "0.13 eV, 13% of their mean size (0.08 eV without RPBE)"}, "top_above_the_free_molecule_eV": {"rev-vdW-DF2": -2.3, "r²SCAN+rVV10": -2.53, "optB88-vdW": -2.11, "RPBE": -1.2, "range": "1.33 eV, 65% of their mean size (0.42 eV without RPBE)", "signs": "agree"}, "reaction_energy_eV": {"rev-vdW-DF2": 0.23, "r²SCAN+rVV10": 0.18, "optB88-vdW": 0.26, "RPBE": 0.41, "range": "0.23 eV, 85% of their mean size (0.08 eV without RPBE)", "signs": "agree"}, "rates": {"about": "By transition-state theory, at kT/h over the highest in free energy of the top and the two sides, with no tunnelling, diffusion or count of equivalent paths. Where two fragments meet, a constant is per site, and is to be multiplied by both coverages. The adsorbate's atoms vibrate harmonically on a rigid slab, with imaginary modes and those under 50 cm⁻¹ raised to that, which understates the entropy of what is loosely bound.", "°C": [200, 300, 400], "forward": {"rev-vdW-DF2_zero_point_change_to_the_top_eV": -0.17, "rev-vdW-DF2_prefactor_over_the_top_at_300_°C_per_s": "4.8e+12", "log10_rate_constant_per_s": {"rev-vdW-DF2": [4.6, 6.1, 7.1], "r²SCAN+rVV10": [4.2, 5.8, 6.8], "optB88-vdW": [3.8, 5.4, 6.6], "RPBE": [3.3, 5.0, 6.2], "range": [1.3, 1.1, 0.9], "range_without_RPBE": [0.8, 0.7, 0.5]}}, "backward": {"rev-vdW-DF2_zero_point_change_to_the_top_eV": -0.03, "rev-vdW-DF2_prefactor_over_the_top_at_300_°C_per_s": "1.5e+13", "log10_rate_constant_per_s": {"rev-vdW-DF2": [6.0, 7.3, 8.3], "r²SCAN+rVV10": [5.2, 6.6, 7.6], "optB88-vdW": [5.6, 7.0, 8.0], "RPBE": [6.7, 7.9, 8.7], "range": [1.5, 1.3, 1.1], "range_without_RPBE": [0.8, 0.7, 0.7]}}, "from_the_gas": {"about": "Of an ideal gas that is trapped at every collision, and then either leaves or takes this step, on 15 sites a nm².", "collisions_per_site_and_s_at_10_Pa": [13000.0, 11000.0, 11000.0], "log10_chance_per_collision": {"rev-vdW-DF2": [0.0, 0.0, 0.0], "r²SCAN+rVV10": [0.0, 0.0, 0.0], "optB88-vdW": [0.0, 0.0, 0.0], "RPBE": [0.0, 0.0, 0.0], "range": [0.0, 0.0, 0.0], "range_without_RPBE": [0.0, 0.0, 0.0]}}}, "in_rev-vdW-DF2": {"apart": {"CH3CN*": "C to 3 Mo; N to 3 Mo", "CH2CN*": "C to 1 Mo; C to 3 Mo; N to 3 Mo", "H*": "H to 3 Mo"}, "along_the_path": {"before": {"eV_against_the_top_on_the_structures_mesh": -0.93, "parting_C1–H4_Å": 1.1, "bonded": "C to 3 Mo; N to 3 Mo"}, "top": {"eV_against_the_top_on_the_structures_mesh": 0.0, "parting_C1–H4_Å": 1.61, "bonded": "C to 1 Mo; H to 1 Mo; C to 3 Mo; N to 3 Mo"}, "after": {"eV_against_the_top_on_the_structures_mesh": -0.57, "parting_C1–H4_Å": 2.63, "bonded": "C to 1 Mo; H to 3 Mo; C to 2 Mo; N to 3 Mo"}}, "at_the_top": {"bonds_to_the_slab_Å": {"C1–Mo(s)": [2.39], "H4–Mo(s)": [1.83], "C5–Mo(s)": [2.16, 2.18, 2.43], "N6–Mo(s)": [2.05, 2.17, 2.26]}, "own_bonds_Å": {"C1–H2": 1.1, "C1–H3": 1.09, "C1–C5": 1.44, "C5–N6": 1.36}, "bader_charge_e": -1.42, "bader_charges_e": {"C1": -0.08, "H2": 0.05, "H3": 0.06, "H4": -0.17, "C5": -0.07, "N6": -1.21}, "work_function_eV": {"clean": 4.84, "with_it": 4.53}, "d_band_centre_of_the_bonded_atoms_when_clean_eV": -0.21, "largest_move_of_a_slab_atom_Å": 0.13, "wavenumbers_cm-1": "1029i 158 199 278 297 368 386 425 587 808 887 1004 1022 1342 1391 1622 2984 3071", "structure_Å": "C1 0.00 0.00 2.43; H2 -0.59 -0.70 3.04; H3 0.87 0.43 2.94; H4 0.72 -1.21 1.66; C5 -0.72 0.84 1.51; N6 -1.94 1.43 1.36; Mo(s) 0.49 -0.27 0.11; Mo(s) -0.40 2.41 0.03; Mo(s) -2.31 -0.24 0.02; Mo(s) -3.23 2.40 0.10"}}, "notes": ["No barrier was sought between the gas and its adsorbed state."], "run_times": ["a search for a fragment's poses with the learned potential PET-MAD (70 atoms): 118 s on 16 vCPUs (AMD EPYC).", "a search for a step's saddles with the learned potential PET-MAD (70 atoms): 476 s on 16 vCPUs (AMD EPYC).", "rev-vdW-DF2 search for a saddle and its ends in our DFT code, with the learned potential PET-MAD choosing the steps (70 atoms): 528 s on 16 vCPUs (AMD EPYC).", "rev-vdW-DF2 relaxation of a slab in our DFT code (64 atoms): 29 s on 16 vCPUs (AMD EPYC).", "rev-vdW-DF2 single point on a slab in our DFT code, with a search for lower electronic states, 3 runs (64 to 70 atoms): 19 to 242 s each on 16 vCPUs (AMD EPYC).", "r²SCAN+rVV10 single point on a slab in our DFT code, with a search for lower electronic states, 2 runs (64 to 70 atoms): 123 to 125 s each on 16 vCPUs (AMD EPYC).", "optB88-vdW single point on a slab in our DFT code, with a search for lower electronic states, 2 runs (64 to 70 atoms): 37 to 45 s each on 16 vCPUs (AMD EPYC).", "RPBE single point on a slab in our DFT code, with a search for lower electronic states, 2 runs (64 to 70 atoms): 30 to 32 s each on 16 vCPUs (AMD EPYC).", "searches for saddles and their ends with a learned potential, and not DFT (70 atoms): 15 s on one shared H100.", "rev-vdW-DF2 force constants of an adsorbate by finite differences in our DFT code (70 atoms): 468 s on 16 vCPUs (AMD EPYC)."]}